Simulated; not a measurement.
{"formula": "Sr5Mn2N6", "space_group": "C2/c", "property": "a calculation that gave no result", "of": {"calculation": "a slab", "settings": {"faces": 3, "most_electrons": 3000, "hybrid_electrons": 1200, "states": true, "thickness": 12, "hybrid": true}, "face": "(3 0 -1)"}, "method": {"name": "a slab, for the crystal as relaxed in r²SCAN", "program": "dft"}, "notes": ["The remaining notes are on the crystal's structure and ground state.", "r²SCAN can choose the wrong magnetic order, or give one to a crystal that really has none."], "caution": "The crystal's structure or ground state is in some doubt; see the notes after the results.", "structure": {"cell": {"a": 10.217, "b": 6.693, "c": 13.211, "beta": 101.85}, "sites": [["Sr", "4e", 0, 0.1236, 0.25], ["Sr", "8f", 0.0636, 0.2358, 0.9972], ["Sr", "8f", 0.1587, 0.4052, 0.7163], ["Mn", "8f", 0.2281, 0.3878, 0.4332], ["N", "8f", 0.062, 0.4546, 0.374], ["N", "8f", 0.1494, 0.0434, 0.6424], ["N", "8f", 0.2182, 0.0619, 0.4335]], "relaxed_in": "r²SCAN", "starting_structure": "a calculated one from the Materials Project"}, "ground_state": {"method": "r²SCAN", "program": "dft", "energy_above_hull_meV_per_atom": 50, "magnetic_order": "antiferromagnetic"}, "notes_on_the_results": {"notes": ["The slab of (3 0 -1) gave no values. A run needed more time or memory than it was given.", "The remaining notes are on the crystal's structure and ground state.", "Against the structure on which the magnetic orders were first compared, the lowest one's relaxation strains the crystal by up to 2.5% and shifts atoms by up to 0.14 Å.", "Without a U, the gap in r²SCAN of a compound with moments on an open d shell can be several times too narrow."]}, "run_times": {"this_calculation": ["The learned potential PET-OMat, first guess at the structure, which DFT may not use (26 atoms): 11 s on 4 vCPUs (Intel Xeon).", "The learned potential PET-OMat, screening and relaxations of candidate slabs, 5 runs: from 16 s (at most 96 atoms) to 7.2 min (at most 96 atoms, 12 faces) on 16 vCPUs (AMD EPYC), summing to 20 min.", "r²SCAN relaxation in a fixed cell, 3 runs (8 k-points, spin-polarised, cell with vacuum): from 4.2 min (78 atoms, 7 steps) to 13 min (52 atoms, 15 steps) on 16 vCPUs, summing to 24 min.", "r²SCAN single point, 7 runs (spin-polarised): from 69 s (26 atoms, 100 k-points) to 7.3 min (78 atoms, 15 k-points, cell with vacuum) on 16 vCPUs (Intel Xeon), summing to 23 min.", "r²SCAN single point (260 atoms, 5 k-points, spin-polarised, cell with vacuum): 34 min on 32 vCPUs (Intel Xeon).", "r²SCAN single point with band energies, 2 runs (spin-polarised): 14 s (26 atoms, 50 k-points, bands at 1 k-point) and 13 min (78 atoms, 15 k-points, bands at 17 k-points, cell with vacuum) on 16 vCPUs.", "r²SCAN single point with band energies (26 atoms, 18 k-points, bands at 1 k-point, spin-polarised): 50 s on 4 vCPUs (Intel Xeon).", "HSE06 single point with band energies (26 atoms, 18 k-points, bands at 3 k-points, spin-polarised): 59 s on 16 vCPUs (AMD EPYC).", "HSE06 single point (52 atoms, 6 k-points, spin-polarised, cell with vacuum): 8.6 min on 16 vCPUs (Intel Xeon).", "r²SCAN single point, out of memory (260 atoms, 18 k-points, spin-polarised, cell with vacuum): 23 s on 16 vCPUs (Intel Xeon).", "Together these used 42 vCPU-hours."]}}